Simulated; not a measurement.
{"material": "amorphous In₅₅Sn₂₉Ga₉Zn₇ oxide", "family": "amorphous oxide semiconductors", "design": {"base": "In", "second": "Zn", "second_percent": 7, "third": "Ga", "third_percent": 9, "fourth": "Sn", "fourth_percent": 29}, "nominal_atomic_percent": {"Ga": 3.45, "In": 21.07, "O": 61.69, "Sn": 11.11, "Zn": 2.68}, "method": "One cell of this glass, which learned potentials quenched from the melt and DFT then relaxed. One cell's values scatter about the glass's. Springs kept the hot anions from pairing. So fast a quench leaves more disorder than a real glass has, and the composition may really crystallise or unmix. VASP then calculated the cells in r²SCAN+rVV10 at one k-point, without spin. A cell counts as relaxed if no force is over 0.15 eV/Å. A learned potential proposes how the ions follow a strain or a field, and directions in which it slides are pinned. That can leave one cell's modulus a fifth too high. The moduli are Voigt's averages, an upper bound. Neighbours are counted within 1.32 times the cation's usual distance to its three nearest anions, and their means are over the cations. The mean bond length averages each kind of bond's median. The formation energy is from the elements' crystals and molecules, whose runs had their own cutoff and k-meshes, with no correction. The electrons' responses are plain r²SCAN's. ε∞ is from our DFT code, by perturbation theory on a 3×3×3 mesh, with the cells as VASP had relaxed them. The ions' part of κ is VASP's, with Born charges from a finite field at one k-point. The spectrum is VASP's, of independent electrons on a 3×3×3 mesh, with the empty bands raised by HSE06's shift. Tauc's line is fitted where α is 30,000 to 200,000 per cm, and no gap is given where it ends well below the cells' lowest transitions. The index is at 633 nm, from our DFT code's ε∞, with that spectrum's dispersion.", "check_against_measurements": {"summary": "Against measurements on dense films and bulk glasses of oxides and oxynitrides, this method's mean error, and its root-mean-square error in a change, were: density 1% low and 5% (45 cases); Young's modulus 18% low and 21% (29 cases); index 1% high and 3% (34 cases); dielectric constant κ 3% low and 37% (76 cases); Tauc gap 13% low and 23% (31 cases, and 1 with no value). Over amorphous materials of all sorts, they were 1% high and 2% for 50 bond lengths, and 1% high and 13% for 53 coordination numbers. No formation energy or thermal conductivity was compared. Those cases had ε∞ from VASP's finite field at one k-point, so the index and κ with our DFT code's ε∞ haven't been compared with measurements.", "properties": {"density": {"bar": "met", "least_change_taken_as_resolved": "12%"}, "Young's modulus": {"bar": "missed, with an error in a change of 21% (23% among films), against a bar of 11% and 64% for predicting no change", "least_change_taken_as_resolved": "26%"}, "refractive index": {"bar": "missed, with an error in a change of 4.1% among films, against a bar of 3.5% and 19% for predicting no change", "least_change_taken_as_resolved": "7%"}, "dielectric constant κ": {"bar": "missed, with an error in a change of 37% (45% among films), against a bar of 15% and 90% for predicting no change", "least_change_taken_as_resolved": "57%"}, "mean bond length": {"bar": "missed, with an error in a change of 2.7% among films, against a bar of 2% and 22% for predicting no change", "least_change_taken_as_resolved": "4%"}, "mean coordination number": {"bar": "missed, with an error in a change of 13% (15% among films), against a bar of 10% and 69% for predicting no change", "least_change_taken_as_resolved": "17%"}}}, "atoms_in_the_cell": {"Ga": 3, "In": 21, "O": 61, "Sn": 11, "Zn": 3}, "density_g_per_cm3": 6.47, "youngs_modulus_gpa": 92.581, "mean_coordination": 5.526, "mean_bond_length_angstrom": 2.09, "formation_energy_ev_per_atom": -1.76, "static_dielectric_constant": 16.832, "refractive_index": 2.142, "bulk_modulus_gpa": 99.074, "shear_modulus_gpa": 34.436, "electronic_dielectric_constant": 4.323, "hse06_gap_between_levels_at_gamma_ev": 1.864, "failures": [], "structure_from_the_learned_potential": {"cubic_cell_side_angstrom": 10.965, "positions_angstrom": {"Ga": [[8.645, 8.953, 9.215], [8.032, 6.863, 7.202], [3.456, 2.722, 6.052]], "In": [[0.171, 8.01, 4.052], [2.704, 6.076, 6.92], [5.387, 5.728, 9.269], [9.351, 8.558, 1.384], [5.689, 5.638, 5.484], [3.496, 10.468, 1.387], [1.866, 5.264, 3.873], [3.889, 2.409, 2.573], [0.042, 2.293, 5.894], [2.812, 10.256, 7.469], [2.668, 4.688, 10.638], [1.903, 0.1, 4.161], [0.635, 10.438, 9.844], [6.967, 0.027, 1.792], [3.764, 7.963, 4.181], [6.97, 2.96, 4.006], [0.699, 2.572, 1.848], [6.638, 2.716, 7.638], [5.26, 0.158, 4.781], [9.169, 5.154, 1.739], [5.719, 6.751, 1.379]], "O": [[5.034, 0.339, 2.627], [7.382, 8.831, 7.422], [2.988, 6.625, 2.606], [0.248, 2.97, 7.933], [7.401, 9.888, 10.362], [7.578, 1.072, 3.581], [2.563, 0.609, 9.036], [1.371, 3.061, 10.763], [0.133, 10.074, 4.465], [6.297, 7.37, 10.222], [10.225, 0.991, 10.395], [6.909, 8.805, 2.013], [1.544, 6.448, 10.921], [1.879, 7.104, 5.043], [10.841, 5.652, 3.269], [8.993, 10.648, 8.362], [4.298, 7.108, 6.062], [6.28, 6.32, 7.523], [0.945, 9.55, 7.931], [3.437, 5.294, 8.714], [7.557, 6.725, 5.348], [4.353, 2.443, 7.64], [4.451, 2.085, 4.621], [9.273, 6.743, 0.484], [8.463, 4.349, 3.646], [6.572, 0.838, 6.282], [5.671, 3.379, 2.448], [7.155, 5.147, 1.058], [7.232, 1.732, 0.533], [5.637, 6.76, 3.534], [5.69, 9.079, 4.908], [9.099, 10.544, 1.984], [4.814, 10.893, 10.804], [9.385, 1.024, 5.795], [10.897, 1.749, 3.667], [6.243, 1.05, 8.91], [6.202, 3.832, 9.418], [0.123, 4.407, 5.602], [3.379, 10.215, 5.513], [8.845, 5.139, 6.791], [4.617, 5.227, 0.321], [4.236, 2.601, 0.142], [2.279, 1.047, 2.262], [2.026, 9.589, 0.16], [0.919, 6.393, 7.869], [1.975, 1.597, 5.77], [0.379, 8.305, 2.057], [6.421, 3.762, 5.83], [8.941, 7.356, 3.238], [4.268, 8.324, 0.771], [10.222, 4.91, 9.527], [3.237, 4.521, 5.546], [8.592, 2.531, 8.838], [4.468, 9.172, 8.345], [2.283, 3.757, 2.539], [10.148, 8.986, 10.349], [10.126, 7.331, 5.738], [2.756, 9.345, 3.004], [8.38, 9.7, 4.791], [9.924, 3.348, 0.97], [9.316, 7.42, 8.423]], "Sn": [[4.324, 1.461, 9.457], [9.496, 0.263, 3.842], [7.24, 8.172, 3.93], [9.433, 5.642, 4.801], [2.143, 7.846, 1.245], [8.089, 0.888, 9.843], [6.099, 3.555, 0.464], [5.395, 9.117, 10.134], [10.639, 4.872, 7.59], [10.435, 2.963, 9.927], [8.092, 10.587, 6.579]], "Zn": [[10.685, 6.731, 10.182], [5.537, 8.369, 6.928], [0.0, 8.046, 7.313]]}}, "structure_relaxed_by_dft": {"cubic_cell_side_angstrom": 10.938, "positions_angstrom": {"Ga": [[8.586, 8.914, 9.209], [7.978, 6.796, 7.208], [3.423, 2.705, 6.054]], "In": [[0.207, 7.987, 4.046], [2.706, 6.097, 6.925], [5.365, 5.7, 9.263], [9.332, 8.534, 1.366], [5.655, 5.593, 5.462], [3.473, 10.467, 1.362], [1.886, 5.25, 3.883], [3.875, 2.417, 2.53], [0.029, 2.277, 5.91], [2.758, 10.356, 7.394], [2.651, 4.675, 10.642], [1.922, 0.117, 4.154], [0.631, 10.426, 9.81], [6.964, 0.004, 1.747], [3.765, 7.97, 4.182], [7.02, 2.932, 3.986], [0.682, 2.57, 1.862], [6.629, 2.736, 7.619], [5.258, 0.166, 4.717], [9.164, 5.176, 1.737], [5.722, 6.759, 1.367]], "O": [[5.033, 0.338, 2.579], [7.318, 8.789, 7.427], [2.985, 6.622, 2.614], [0.27, 2.958, 7.937], [7.371, 9.881, 10.372], [7.556, 1.027, 3.566], [2.546, 0.64, 9.039], [1.364, 3.044, 10.749], [0.155, 10.05, 4.457], [6.302, 7.373, 10.152], [10.179, 0.991, 10.375], [6.906, 8.76, 2.001], [1.545, 6.443, 10.891], [1.901, 7.097, 5.055], [10.844, 5.639, 3.272], [8.952, 10.604, 8.336], [4.31, 7.1, 6.062], [6.264, 6.167, 7.502], [0.926, 9.577, 7.883], [3.409, 5.276, 8.711], [7.535, 6.685, 5.345], [4.346, 2.445, 7.629], [4.304, 2.016, 4.58], [9.242, 6.733, 0.446], [8.49, 4.315, 3.639], [6.53, 0.837, 6.247], [5.677, 3.357, 2.475], [7.147, 5.149, 1.073], [7.224, 1.738, 0.532], [5.626, 6.731, 3.52], [5.692, 9.065, 4.873], [9.101, 10.509, 1.987], [4.804, 10.878, 10.762], [9.333, 1.019, 5.789], [10.873, 1.75, 3.689], [6.237, 1.04, 8.866], [6.167, 3.794, 9.424], [0.18, 4.389, 5.6], [3.391, 10.144, 5.47], [8.846, 5.086, 6.768], [4.605, 5.223, 0.34], [4.225, 2.592, 0.18], [2.249, 1.054, 2.249], [2.007, 9.572, 0.156], [0.916, 6.412, 7.87], [1.952, 1.508, 5.882], [0.378, 8.274, 2.05], [6.371, 3.704, 5.778], [8.914, 7.281, 3.211], [4.258, 8.301, 0.735], [10.199, 4.909, 9.512], [3.248, 4.517, 5.552], [8.576, 2.548, 8.8], [4.41, 9.205, 8.296], [2.277, 3.77, 2.509], [10.129, 8.965, 10.307], [10.115, 7.314, 5.715], [2.755, 9.333, 2.979], [8.382, 9.637, 4.793], [9.887, 3.347, 0.983], [9.283, 7.397, 8.388]], "Sn": [[4.324, 1.477, 9.443], [9.481, 0.244, 3.847], [7.232, 8.121, 3.92], [9.426, 5.625, 4.796], [2.149, 7.836, 1.241], [8.073, 0.898, 9.805], [6.101, 3.549, 0.495], [5.353, 9.101, 10.068], [10.641, 4.865, 7.582], [10.407, 2.965, 9.914], [8.038, 10.547, 6.562]], "Zn": [[10.677, 6.755, 10.124], [5.484, 8.417, 6.878], [10.92, 8.067, 7.291]]}}, "run_times": ["r²SCAN response to a field in our DFT code, 4 runs (97 to 99 atoms): 29 to 33 s each on one H100."]}